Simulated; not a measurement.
{"formula": "Sr3YCoO6", "space_group": "R-3c", "property": "lattice thermal conductivity", "of": {"temperature_K": 300}, "method": {"name": "the phonons' Boltzmann equation with three-phonon, four-phonon and isotope scattering, and wave-like tunnelling between branches, on forces from r²SCAN+U", "program": "The DFT code, phono3py 4.13 and FourPhonon 1.3, with our own scripts for the force constants", "known_error": "In our test of r²SCAN near 300 K on 44 crystals that are bonded in three dimensions, it lay typically 13% above single crystals' measured values and 50% above polycrystals', and one in ten was off by a factor of 2."}, "notes": ["The crystal is taken as perfectly ordered, and any mixing of its elements on one kind of site, as in a solid solution, would usually lower the conductivity, and greatly if their masses differ widely.", "The conductivity is a mean over directions, for the perfect lattice as it is at 0 K, whether or not that survives to this temperature.", "The force constants were fitted to the forces in 64 randomly displaced supercells, with Born charges found by perturbation theory with r²SCAN+U.", "The strongest bonds set the cubic forces' share, which says little of a loosely held atom.", "The carriers' medians are weighted by the heat that each mode carries, and that of the free path needn't be the product of the other two. These medians follow whichever modes still carry the heat, so more scattering can raise them.", "Branches are counted from the lowest at each wavevector.", "The phonons' mesh has 375 wavevectors, and a listed mode's share of the heat is that of all its equivalent wavevectors together. The modes nearest Γ also stand for the longer waves that the mesh misses, so their shares, and those of the lowest frequencies, depend on the mesh.", "Tunnelling between branches is in the conductivity, and is left out of the shares of the heat and of the medians.", "Wavevectors q are in the reciprocal axes of the conventional cell.", "The remaining notes are on the crystal's structure and ground state.", "In a compound of low-spin Fe, Co or Ni without moments, the gap in r²SCAN+U can be too wide as well as too narrow."], "values": {"conductivity_W_per_m_K": 7.5, "conductivity_by_axis_W_per_m_K": {"a": 6.4, "b": 6.4, "c": 9.7}, "isotopically_pure_conductivity_W_per_m_K": 7.5, "conductivity_in_100_nm_grains_W_per_m_K": 5.1, "conductivity_by_axis_within_one_100_nm_grain_W_per_m_K": {"a": 4.2, "b": 4.2, "c": 6.8}, "frequency_below_which_heat_is_carried_in_100_nm_grains_cm-1": {"50%": 96, "90%": 229}, "percent_of_heat_by_the_lowest_three_branches_in_100_nm_grains": 54, "lattice_thermal_diffusivity_mm2_per_s": 3.0, "isochoric_heat_capacity_MJ_per_m3_K": 2.48, "heat_carriers": {"median_free_path_nm": 33, "median_speed_km_per_s": 3.3, "median_lifetime_ps": 8.1, "percent_of_heat_capacity_that_carries_half_the_heat": 0.97}, "frequency_below_which_heat_is_carried_cm-1": {"50%": 74, "90%": 198}, "percent_of_heat_by_frequency_cm-1": {"0 to 50": 33, "50 to 100": 33, "100 to 150": 17, "150 to 200": 8, "200 to 250": 5, "250 to 300": 1, "over 300": 4}, "percent_of_heat_by_branch": {"1": 20, "2": 22, "3": 25, "4": 4, "5": 2, "6": 1, "7 to 66": 26}, "modes_that_carry_the_most_heat": [{"branch": 3, "at": "q = (1/5, 0, 0)", "equivalent_wavevectors": 6, "frequency_cm-1": 48, "speed_km_per_s": 5.9, "lifetime_ps": 31, "percent_of_heat": 6.5}, {"branch": 3, "at": "q = (0, 0, 1/5)", "equivalent_wavevectors": 2, "frequency_cm-1": 43, "speed_km_per_s": 7.0, "lifetime_ps": 56, "percent_of_heat": 4.3}, {"branch": 1, "at": "q = (1/5, 0, 0)", "equivalent_wavevectors": 6, "frequency_cm-1": 27, "speed_km_per_s": 3.4, "lifetime_ps": 58, "percent_of_heat": 4.1}, {"branch": 2, "at": "q = (0, 1/5, 1/5)", "equivalent_wavevectors": 6, "frequency_cm-1": 39, "speed_km_per_s": 3.8, "lifetime_ps": 39, "percent_of_heat": 2.8}, {"branch": 2, "at": "q = (1/5, 0, 0)", "equivalent_wavevectors": 6, "frequency_cm-1": 28, "speed_km_per_s": 3.5, "lifetime_ps": 36, "percent_of_heat": 2.7}, {"branch": 2, "at": "q = (1/5, 0, 1/5)", "equivalent_wavevectors": 6, "frequency_cm-1": 39, "speed_km_per_s": 3.8, "lifetime_ps": 38, "percent_of_heat": 2.7}, {"branch": 3, "at": "q = (1/5, 0, 1/5)", "equivalent_wavevectors": 6, "frequency_cm-1": 63, "speed_km_per_s": 6.1, "lifetime_ps": 14, "percent_of_heat": 2.5}, {"branch": 3, "at": "q = (0, 1/5, 1/5)", "equivalent_wavevectors": 6, "frequency_cm-1": 60, "speed_km_per_s": 6.0, "lifetime_ps": 13, "percent_of_heat": 2.3}], "heat_capacity_weighted_anharmonic_linewidth_percent_of_frequency": 1.4, "cubic_forces_at_classical_thermal_displacements_percent_of_harmonic": 14, "four_phonon_percent_of_heat_carrying_phonons_scattering": 4, "tunnelling_percent_of_conductivity": 7}, "structure": {"cell": {"a": 9.689, "c": 11.137}, "sites": [["Sr", "18e", 0.3689, 0, 0.25], ["Y", "6a", 0, 0, 0.25], ["Co", "6b", 0, 0, 0], ["O", "36f", 0.0214, 0.1736, 0.393]], "relaxed_in": "r²SCAN+U (U = 2.3 eV on Co)", "starting_structure": "a guess, made by putting other elements into another crystal's structure, and relaxing or resizing it with learned potentials"}, "ground_state": {"method": "r²SCAN+U", "program": "dft", "energy_above_hull_meV_per_atom": 0, "magnetic_order": "none"}, "notes_on_the_results": {"notes": ["The conductivity would be 5% higher without four-phonon scattering, and unchanged in the relaxation-time approximation.", "Our own correction for the longest sound waves, which phono3py's mesh samples poorly, gives 13% of the conductivity.", "The grains' walls are taken to scatter every phonon. The conductivity in grains includes 0.50 W/(m K) of tunnelling, which was calculated again with the walls' scattering added to the modes' widths. The values by axis within one grain include tunnelling.", "Tunnelling isn't calculated again for the mean values without four-phonon scattering and with one isotope of each element, but is held at 0.50 W/(m K).", "By the fitted force constants, the lowest optical mode at Γ is 113 cm⁻¹, moving the atoms mostly perpendicular to c, with 55% of its kinetic energy on Sr and 37% on Y; and the lowest mode of the waves that double the cell, at q = (1/2, 0, 1/2), is 77 cm⁻¹, moving the atoms mostly perpendicular to c, with 58% of its kinetic energy on Sr, 21% on Y and 14% on O. A mode can be low because its atoms are heavy, so these shares needn't show which atom is held most loosely.", "A separate calculation of its harmonic spectrum, by frozen waves, found no imaginary mode at its own wavevectors."]}, "run_times": {"this_property": ["Drawing of randomly displaced supercells: 3 s on 4 vCPUs (AMD EPYC).", "r²SCAN+U single point, 56 runs: from 11 s (110 atoms, 2 k-points) to 44 s (110 atoms, 2×2×2 k-mesh) on 16 vCPUs, summing to 17 min.", "r²SCAN+U single point, 12 runs (66 atoms, 4 k-points): 33 to 44 s each on 4 vCPUs (AMD EPYC), summing to 7.5 min.", "r²SCAN+U DFPT permittivity and Born charges with their ground state (22 atoms, 32 k-points, further k-points of its own for the field's response): 20 s on 16 vCPUs (AMD EPYC).", "phono3py and FourPhonon, phonon Boltzmann transport with three-phonon scattering and randomly sampled four-phonon processes, after a fit of force constants to given forces (22 atoms, 375 three-phonon q-points): 5.7 min on 16 vCPUs (AMD EPYC).", "Together these used 6.8 vCPU-hours."]}}